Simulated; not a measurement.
{"formula": "MgNiIn5", "space_group": "P4/mmm", "property": "orbital make-up of the electronic states", "method": {"name": "r²SCAN, with Löwdin's projections of the states", "program": "our DFT code", "known_error": "In our tests on 61 crystals, our DFT code and VASP agreed within 0.05 eV on a centre and 1 point on a share nine times in ten, but another choice of orbitals often changes a share by 10 to 60% of itself, and typically moves a centre by 0.1 eV, or by 0.3 for an early metal's d and 0.7 for a metal's p."}, "notes": ["Our DFT code projects the states on free atoms' orbitals, made orthogonal by Löwdin's method, and our own script averages over energy, so counts and shares are approximate.", "A shell's centre is the mean energy of the middle 80% of its filled states, over all its element's atoms, and its marks are the means around their 10% and 90% points. Its count includes its share of the bonds, so a formally empty shell has one too.", "Energies are from the Fermi level, and states are counted down to −12 eV, or −17 for In 5s and In 5p. A shell may have gaps between its marks, so its centre is a mean and needn't be a level. Weight in a distant band can pull a mark far out, and the centre too.", "Densities of states are of both spins, and are converged to about 5%, except beside narrow peaks and in dips. Those at the Fermi level are averaged over about 0.1 eV, so beside a steep edge they take in its tail.", "The rest of the states lies in shells that aren't named, such as most elements' outer s, or in no orbital, as between the atoms. Most metals' empty p shells aren't projected on, so their neighbours' counts and shares take in part of that weight.", "These states are calculated without spin–orbit coupling, which would split In 5p."], "structure": {"cell": {"a": 4.469, "c": 7.727}, "sites": [["Mg", "1a", 0, 0, 0], ["Ni", "1b", 0, 0, 0.5], ["In", "1c", 0.5, 0.5, 0], ["In", "4i", 0, 0.5, 0.3042]], "relaxed_in": "r²SCAN", "starting_structure": "a calculated one from the Alexandria database"}, "values": {"filled_shells": {"Ni 3d": {"electrons_per_atom": 8.9, "centre_eV": -1.9, "lower_mark_eV": -3.0, "upper_mark_eV": -1.0}, "In 5s": {"electrons_per_atom": 1.2, "centre_eV": -5.51, "lower_mark_eV": -9.0, "upper_mark_eV": -1.4}, "In 5p": {"electrons_per_atom": 2.1, "centre_eV": -3.62, "lower_mark_eV": -7.8, "upper_mark_eV": -0.8}}, "states_at_the_fermi_level_per_eV_per_atom": 0.39, "mean_states_per_eV_per_atom_in_ranges_from_the_fermi_level": {"−1.5 to 0 eV": 0.49, "−0.3 to 0 eV": 0.43, "0 to 0.3 eV": 0.43, "0 to 1.5 eV": 0.43}, "shares_at_the_fermi_level_percent": {"In 5p": 49, "In 5s": 21, "Ni 3d": 19, "the rest": 11}, "states_at_the_fermi_level_per_eV_per_atom_of_its_element": {"Ni 3d": 0.52, "In 5s": 0.12, "In 5p": 0.27}}, "ground_state": {"method": "r²SCAN", "program": "our DFT code", "energy_above_hull_meV_per_atom": 56, "magnetic_order": "none"}, "notes_on_the_results": {"notes": ["Within 1.5 eV of the Fermi level the density of states, per eV and atom and averaged over about 0.1 eV, is highest (1.05) at the lower end of that range. Within 1.5 eV of the Fermi level it is lowest (0.39) at +1.40 eV."]}, "run_times": {"this_property": ["Our DFT code, r²SCAN single point with density of states (7 atoms, 320 k-points, 2,025-point k-mesh for the density of states): 43 s on 4 vCPUs (AMD EPYC)."]}}